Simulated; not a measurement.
{"formula": "Ca6Ni2Cu", "space_group": "Immm", "property": "optical response and colour of a metal", "method": {"name": "r²SCAN", "program": "dft", "known_error": "In our tests on 21 metals, its reflectance near 633 nm missed the measured one by 4 percentage points in the median, but by 19 to 28 in copper, TiN and AuAl₂, and in an earlier test by 38 in VN."}, "notes": ["The spectrum is that of independent particles, without local fields or spin–orbit coupling. The free electrons' damping isn't calculated, but taken as 0.1 eV. The transitions between bands are smeared by 0.1 eV, and their lifetimes, which would smooth peaks and dips, are left out.", "A reflectance is a flat surface's at normal incidence, and the colour is that of its mirror reflection in daylight. They and ε are means over polarisations. The film is free-standing and has that mean ε, and the sunlight is AM1.5G. The sphere is far smaller than the wavelength, and a value for a range is a mean over photon energy.", "The lowest plasmon is taken as the first energy at which ε₁ rises through zero with an ε₂ under 2, or under 5 if that zero is sharp. The strongest peak of energy loss can lie far higher. Over 8 eV ε₁ often grazes zero, so the plasmon can be many eV wide, and another zero could have counted. Its energy hasn't been tested against measurement."], "structure": {"cell": {"a": 9.675, "b": 9.87, "c": 10.413}, "sites": [["Ca", "8l", 0, 0.3033, 0.22], ["Ca", "8m", 0.1935, 0, 0.176], ["Ca", "8n", 0.2919, 0.319, 0], ["Ni", "4g", 0, 0.1184, 0], ["Ni", "4i", 0, 0, 0.3904], ["Cu", "2b", 0, 0.5, 0.5], ["Cu", "2d", 0.5, 0, 0.5]], "relaxed_in": "r²SCAN", "starting_structure": "a calculated one from the Alexandria database"}, "values": {"unscreened_plasma_energy_of_free_electrons_eV": 2.5, "polarisation_of_plasmon_and_onset": "none, as they are those of the mean ε", "lowest_plasmon_eV": 9.76, "interband_onset_eV": null, "reflectance_percent": {"450 nm": 55, "550 nm": 57, "633 nm": 61, "650 nm": 62}, "permittivity_at_633_nm": {"ε1": -7.1, "ε2": 10}, "interband_ε2": {"0.5 eV": 70, "0.75 eV": 57, "1 eV": 28, "1.25 eV": 20, "1.5 eV": 17, "2 eV": 9.8, "3 eV": 5.4, "5 eV": 2.3}, "plasmonic_quality_−ε1/ε2_at_633_nm": 0.71, "colour_CIELAB": {"L*": 81, "a*": 2, "b*": 3, "C*": 3}, "sunlight_absorbed_by_an_opaque_piece_percent": 36, "daylight_through_a_10_nm_film_percent": 42, "width_of_hyperbolic_range_eV": 0.0, "absorption_of_a_small_sphere_in_water_um2_per_um3": {"400 to 700 nm": 34, "700 to 1350 nm": 6.6}, "mean_interband_ε2_from_800_to_2500_nm": 35}, "ground_state": {"method": "r²SCAN", "program": "dft", "energy_above_hull_meV_per_atom": 86, "magnetic_order": "none"}, "notes_on_the_results": {"notes": ["With the transitions between bands, the lowest plasmon lies at 9.76 eV, where the mean ε₁ rises through zero and ε₂, with the free electrons' part, is 0.60.", "The mean ε₂ of the transitions between bands is already over 1 at 0.3 eV, the lowest energy that is looked at, so no onset is given. A clear window, in which it stays under 1 just above the plasmon, is looked for only where the plasmon lies under 5 eV.", "At 633 nm, depending on the polarisation, it reflects 58% along a, 57% along b and 67% along c, a contrast of 9 points by the unrounded values.", "Between 0.5 and 5 eV, a small sphere of it in water absorbs with its most prominent peak at 3.89 eV, where its cross-section for each volume is 116 μm² per μm³ and ε is −2.6 + 2.6i for the polarisation that absorbs most. The sphere's plasmon needs ε₁ near −3.5 and a small ε₂."]}, "run_times": {"this_property": ["r²SCAN single point with independent-particle optics (18 atoms, 5×5×5 k-mesh, 332 bands, k·p interpolation between the k-points): 2.6 min on 16 vCPUs (Intel Xeon)."]}}